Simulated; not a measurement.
{"formula": "BaYAg10", "space_group": "Pmmm", "property": "optical response and colour of a metal", "method": {"name": "r²SCAN", "program": "dft", "known_error": "In our tests on 21 metals, its reflectance near 633 nm missed the measured one by 4 percentage points in the median, but by 19 to 28 in copper, TiN and AuAl₂, and in an earlier test by 38 in VN."}, "notes": ["The spectrum is that of independent particles, without local fields or spin–orbit coupling. The free electrons' damping isn't calculated, but taken as 0.1 eV. The transitions between bands are smeared by 0.1 eV, and their lifetimes, which would smooth peaks and dips, are left out.", "A reflectance is a flat surface's at normal incidence, and the colour is that of its mirror reflection in daylight. They and ε are means over polarisations. The film is free-standing and has that mean ε, and the sunlight is AM1.5G. The sphere is far smaller than the wavelength, and a value for a range is a mean over photon energy.", "r²SCAN puts the filled d bands of Ag too high, so any transitions from them begin too low, in a true metal by some tenths of an eV.", "The lowest plasmon is taken as the first energy at which ε₁ rises through zero with an ε₂ under 2, or under 5 if that zero is sharp. The strongest peak of energy loss can lie far higher."], "structure": {"cell": {"a": 4.624, "b": 5.662, "c": 9.843}, "sites": [["Ba", "1a", 0, 0, 0], ["Y", "1g", 0, 0.5, 0.5], ["Ag", "1d", 0.5, 0, 0.5], ["Ag", "1f", 0.5, 0.5, 0], ["Ag", "2q", 0, 0, 0.3439], ["Ag", "2r", 0, 0.5, 0.183], ["Ag", "4v", 0.5, 0.2559, 0.2607]], "relaxed_in": "r²SCAN", "starting_structure": "a calculated one from the Alexandria database"}, "values": {"unscreened_plasma_energy_of_free_electrons_eV": 4.63, "least_unscreened_plasma_energy_over_polarisations_eV": 3.46, "polarisation_of_plasmon_and_onset": "along a", "lowest_plasmon_eV": 7.53, "interband_onset_eV": null, "reflectance_percent": {"450 nm": 55, "550 nm": 72, "633 nm": 76, "650 nm": 77}, "permittivity_at_633_nm": {"ε1": -12, "ε2": 7.6}, "interband_ε2": {"0.5 eV": 83, "0.75 eV": 49, "1 eV": 25, "1.25 eV": 18, "1.5 eV": 13, "2 eV": 7.0, "3 eV": 3.8, "5 eV": 4.8}, "plasmonic_quality_−ε1/ε2_at_633_nm": 1.5, "colour_CIELAB": {"L*": 88, "a*": -2, "b*": 15, "C*": 15}, "sunlight_absorbed_by_an_opaque_piece_percent": 27, "daylight_through_a_10_nm_film_percent": 49, "width_of_hyperbolic_range_eV": 0.0, "absorption_of_a_small_sphere_in_water_um2_per_um3": {"400 to 700 nm": 44, "700 to 1350 nm": 3.6}, "mean_interband_ε2_from_800_to_2500_nm": 33}, "ground_state": {"method": "r²SCAN", "program": "dft", "energy_above_hull_meV_per_atom": 46, "magnetic_order": "none"}, "notes_on_the_results": {"notes": ["The free electrons' plasma energy is 4.63 eV (6.2 along a, 3.5 along b and 3.7 along c). The plasmon is given for light polarised along a, where the crystal conducts best. That polarisation's ε₁ first rises through zero at 3.25 eV, but with an ε₂ of 3.4 that is too damped to count as a plasmon. With such a loss a zero counts only if its width is under a fifth of its energy, and this one's width is 1.01 eV. The lowest zero that is sharp, or has little loss, is the plasmon at 7.53 eV. By axis, the lowest plasmons are: 7.53 eV (a zero at 3.25 eV is too damped) along a, none under 8 eV (a zero at 3.30 eV is too damped) along b and none under 8 eV (a zero at 3.31 eV is too damped) along c.", "Up to 8 eV, the mean ε₂ of the transitions between bands has a local peak of 5.9 at 4.1 eV. For light polarised along a, the ε₂ of the transitions between bands is already over 1 at 0.3 eV, the lowest energy that is looked at, so no onset is given. A clear window, in which it stays under 1 just above the plasmon, is looked for only where the plasmon lies under 5 eV.", "At 633 nm, by axis, ε is −13 + 3.4i along a, −11 + 9.7i along b and −11 + 9.7i along c. Depending on the polarisation, it reflects 88% along a, 70% along b and 70% along c, a contrast of 18 points.", "Between 0.5 and 5 eV, a small sphere of it in water absorbs with its most prominent peak at 2.76 eV, where its cross-section for each volume is 81 μm² per μm³ and ε is −3.1 + 2.3i for the polarisation that absorbs most. The sphere's plasmon needs ε₁ near −3.5 and a small ε₂.", "From 7.53 eV to 8 eV, the highest that is looked at, ε₁ is negative for one polarisation and positive for another, and that is the widest of several such stretches. But to count as hyperbolic it has to be larger in size than ε₂ in both, and no such range is 0.05 eV wide. Within that stretch it comes nearest at 7.99 eV, where ε is 0.22 + 1.3i along a, −0.24 + 1.4i along b and −0.37 + 1.6i along c."]}, "run_times": {"this_property": ["r²SCAN single point with independent-particle optics (12 atoms, 252 k-points, 126-point k-mesh for the optics, 192 bands, k·p interpolation between the k-points): 2.7 min on 4 vCPUs (Intel Xeon)."]}}